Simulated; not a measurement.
{"formula": "NaF", "space_group": "Fm-3m", "property": "the electronic permittivity and Born charges in a chosen functional, on the same structure", "method": {"name": "the electrons' response, starting from the crystal as relaxed in r²SCAN", "program": "our DFT code", "settings": {"functional": "r2scan"}, "run_in": "r²SCAN", "as_run": ["Our DFT code calculated the response to a field by perturbation theory in r²SCAN, on the structure from r²SCAN."], "by_quantity": ["birefringence: r²SCAN, on the structure from r²SCAN, of the electrons alone, at long wavelengths; in size", "electronic permittivity: r²SCAN, on the structure from r²SCAN", "refractive index: r²SCAN, on the structure from r²SCAN, of the electrons alone, at long wavelengths"], "in_general": "Perturbation theory in the chosen functional, with no U, gives the electrons' response to a uniform field, with local fields and exchange and correlation. The structure and magnetic order stay the ground state's, so a difference between functionals is the electrons' alone. Against about 20 crystals' measurements, the mean permittivity in PBEsol was typically 10% high, in r²SCAN 4% high and in HSE06 2% off, more at narrow gaps. Our DFT code, or in a repeat VASP, gives the permittivity and the Born charges, and our own scripts impose the crystal's symmetry and the charges' sum rule, and take square roots for the indices."}, "notes": ["Our DFT code calculated the response to a field by perturbation theory in r²SCAN, on the structure from r²SCAN."], "values": {"electronic_permittivity_in_r²SCAN": 1.82, "refractive_index_in_r²SCAN": 1.347, "birefringence_in_r²SCAN": 0}, "structure": {"cell": {"a": 4.594}, "sites": [["Na", "4a", 0, 0, 0], ["F", "4b", 0.5, 0.5, 0.5]], "relaxed_in": "r²SCAN", "starting_structure": "a measured one from the Crystallography Open Database"}, "notes_on_the_results": {"notes": ["Electronic permittivity ε∞, with the ions held: 1.82. Well below the gap and above the vibrations, the mean gives a refractive index of 1.347.", "Born charges in e, as means over directions: Na +1.00, F −1.00."]}, "run_times": {"this_calculation": ["Our DFT code, r²SCAN single point (2 atoms, 7×7×7 k-mesh): 1 s on 4 vCPUs (Intel Xeon).", "Our DFT code, r²SCAN DFPT permittivity and Born charges with their ground state (2 atoms, 7×7×7 k-mesh): 5 s on 4 vCPUs (Intel Xeon).", "Together these used 24 vCPU-seconds."]}}